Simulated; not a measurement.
{"formula": "ScSbSe3", "space_group": "P2_1/m", "property": "point defect", "of": {"defect": "Se vacancy", "site": ["Se", "2e", 0.397, 0.25, 0.1587]}, "method": {"name": "DD-RSH-CAM supercell at one k-point, with the atoms held where r²SCAN+rVV10 left them after a search in PBEsol, and corrected for its size", "program": "VASP 6.6.1, with our DFT code for the band gap and the permittivities, and pydefect 0.10.1 for the correction", "known_error": "Seven anion vacancies' levels were 0.2 eV from measured ones on average."}, "notes": ["Charges from +2 to 0 were calculated, in a supercell of 50 atoms whose images lie 10.5 Å apart. There, at one mean-value k-point, away from Γ, VASP relaxed nine defect structures with PBEsol, and then, with r²SCAN+rVV10, the best at each charge that the defect held. A relaxation stops, often at its first step in the second functional, once it is predicted to gain under 4 meV more in the first or 8 meV in the second, and that gain is counted. One that runs out of steps may have up to 50 meV left. The size correction (after Kumagai and Oba) uses a static permittivity of 8 to 26 by axis. Of three sites it is on the one that is lowest at a charge of +2, by 0.25 and 0.48 eV in PBEsol. Its other charges were started only there, and on another site its levels may differ.", "The remaining notes are on the crystal's structure and ground state.", "Without spin–orbit coupling, a narrow gap in r²SCAN+rVV10 of a compound of Sb, Te, Hg or Tl can be too wide as well as too narrow."], "caution": "Some of these results are doubtful; see the notes after them.", "values": {"host_band_gap_eV": 1.24, "stable_charges": [2, 0], "further_charges_may_be_stable": true, "transition_levels": [{"charges": "+2/0", "above_valence_band_eV": 0.31, "below_conduction_band_eV": 0.93}]}, "structure": {"cell": {"a": 7.007, "b": 3.888, "c": 9.657, "beta": 89.94}, "sites": [["Sc", "2e", 0.0688, 0.25, 0.326], ["Sb", "2e", 0.4195, 0.25, 0.7017], ["Se", "2e", 0.0876, 0.25, 0.8323], ["Se", "2e", 0.397, 0.25, 0.1587], ["Se", "2e", 0.7772, 0.25, 0.5095]], "relaxed_in": "r²SCAN+rVV10", "starting_structure": "a calculated one from the Alexandria database"}, "ground_state": {"method": "r²SCAN+rVV10", "program": "our DFT code", "energy_above_hull_meV_per_atom": 27, "magnetic_order": "none"}, "notes_on_the_results": {"notes": ["VASP then ran DD-RSH-CAM on three of the defect's structures and on the perfect cell, with the atoms held. Those are the states that were stable in r²SCAN or might become so, and the hybrid hasn't tested any other charge. The valence-band top is the perfect cell's highest level, moved by r²SCAN's step from its k-point to the true top, and the gap of 1.2 eV is DD-RSH-CAM's by our DFT code. These values leave out spin–orbit coupling, which narrows the ground state's gap by 0.04 eV. DD-RSH-CAM's share of exact exchange falls from 100% at short range to 10% at long range, which is the inverse of the crystal's electronic permittivity, and is half way between at 0.4 Å.", "As the Fermi level rises through the gap, the defect's charge goes from +2 to 0. (+2/0) lies 0.31 eV above the valence-band top and 0.93 eV below the conduction-band bottom. It takes more than one electron at once (negative U), and there the charge +1 lies 0.15 eV higher. No negative state was found to be stable in the gap.", "Counting from the valence-band top, the study from r²SCAN+rVV10's energies, in HSE06's gap of 1.1 eV, has (+2/0) at 0.03 eV. That puts (+2/0) 1.10 eV below HSE06's conduction-band bottom. Not all of that study's levels are settled.", "At a charge of +2, its 2 nearest Sb (at first 2.69 Å away) move about 0.2 Å outwards, and its nearest Sc (at first 2.81 Å away) moves about 0.25 Å outwards. At a charge of 0, its 2 nearest Sb (at first 2.69 Å away) move about 0.2 Å inwards, and its nearest Sc (at first 2.81 Å away) moves about 0.25 Å outwards.", "No run was made at a negative charge, since the search stops where PBEsol shows no level of the defect's own for more electrons, so such a state isn't ruled out. Not every starting structure settled in the search for a distortion that traps an electron at a charge of +2, so a lower state at a charge of +1 may have been missed.", "The study in r²SCAN has these doubts, which the hybrid hasn't tested. With the Fermi level at the conduction-band bottom, Sb on Se's site and a distant vacancy of Sb together cost 3.0 eV less, so there this vacancy may turn into such a pair."]}, "run_times": {"this_property": ["Our DFT code, r²SCAN DFPT permittivity and Born charges with their ground state (10 atoms, 96 k-points, further k-points of its own for the field's response): 43 s on 16 vCPUs (AMD EPYC).", "Our DFT code, RPA@r²SCAN dielectric matrix at one q-point with its ground state (10 atoms, 2 k-points, 1,098 empty bands, 150 eV screening cutoff): 21 s on 16 vCPUs (AMD EPYC).", "Our DFT code, DD-RSH-CAM single point (10 atoms, 72 k-points): 3.6 min on 16 vCPUs (AMD EPYC).", "Our DFT code, DD-RSH-CAM's screened stand-in single point with band energies (10 atoms, 72 k-points, bands at 2 k-points): 3.4 min on 16 vCPUs (AMD EPYC).", "Our DFT code, r²SCAN single point, 2 runs (10 atoms): 7 s (36 k-points) and 13 s (144 k-points) on 4 vCPUs (AMD EPYC).", "Our DFT code, r²SCAN single point with band energies (10 atoms, 96 k-points, bands at 139 k-points): 12 s on 16 vCPUs (AMD EPYC).", "Our DFT code, r²SCAN single point with band energies, 2 runs (10 atoms): 13 s (72 k-points, bands at 4 k-points) and 18 s (96 k-points, bands at 40 k-points) on 4 vCPUs (AMD EPYC).", "Our DFT code, HSE06 single point with band energies (10 atoms, 72 k-points, bands at 2 k-points): 2.9 min on 16 vCPUs (AMD EPYC).", "Our DFT code, r²SCAN DFPT Γ-point phonons, permittivity and Born charges with their ground state (10 atoms, 96 k-points, further k-points of its own for the field's response): 82 s on 16 vCPUs (AMD EPYC).", "pydefect, finite-size charge corrections, 10 runs: 2 to 4 s each on 4 vCPUs, summing to 25 s.", "Its runs, timed or not, include those on the perfect crystal, and the semilocal search for the defect's structures."]}}